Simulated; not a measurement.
{"series": "H on N's site in cubic BN, at each charge, as a scatterer of heat", "what_changes": "the charge", "about": "These values are gathered from the members' own records, and the series may have further members that aren't given here. A pair of members is compared in the methods that have both. The methods disagree on it if two put it in opposite orders, each by more than any stated margin, and it's otherwise too close to tell if one is within that margin. Signs are counted likewise. A percentage is null where the mean size is within the margin. Agreement between methods doesn't show that they're right.", "quantities": [{"quantity": "the thermal resistivity that 1e20 defects per cm³ add at 300 K, in m K/kW", "methods_and_checks": ["Each value is from VASP's force constants in that method, our T-matrix for one defect, and phono3py's Boltzmann equation, with our own sum over the three lowest branches. HSE06 and PBEsol take part of their force constants from r²SCAN, so the three aren't independent. Scattering by free carriers is left out, and for dopants that give them the measured added resistivity is typically four times r²SCAN's. For other impurities r²SCAN's is typically off by a factor of 1.6, either way. Both missed our pass mark of 1.5. Defects nearly always lower the conductivity, so the tally of signs says little here."], "members": [{"member": "a charge of +2", "note": "It's rough in HSE06, for a reason that its own record gives.", "r²SCAN": 1.81, "HSE06": 1.7}, {"member": "a charge of +1", "r²SCAN": 2.73, "HSE06": 2.43, "PBEsol": 2.3}, {"member": "a charge of 0", "note": "It's rough in HSE06 and PBEsol, for a reason that its own record gives. In r²SCAN the guest has moved 0.7 Å off the site of the N that it replaces, so it isn't a plain substitution.", "r²SCAN": 2.5, "HSE06": 2.27, "PBEsol": 2.64}, {"member": "a charge of −2", "note": "It's rough in PBEsol, for a reason that its own record gives. In r²SCAN the guest has moved 1.9 Å off the site of the N that it replaces, so it isn't a plain substitution, and is more like an interstitial beside a vacancy.", "r²SCAN": 1.69, "HSE06": 1.58, "PBEsol": 1.74}], "agreement": {"all methods": {"on_each_member's_sign": {"agree": 4, "disagree": 0}, "on_each_pair's_order": {"agree": 5, "disagree": 1}}, "HSE06 against r²SCAN": {"on_each_member's_sign": {"agree": 4, "disagree": 0}, "on_each_pair's_order": {"agree": 6, "disagree": 0}, "mean_difference": -0.187, "mean_absolute_difference_as_percent_of_the_mean_size": 8.6, "mean_absolute_difference_in_changes_between_members_as_percent_of_their_mean_size": 18.1}, "PBEsol against r²SCAN": {"on_each_member's_sign": {"agree": 3, "disagree": 0}, "on_each_pair's_order": {"agree": 2, "disagree": 1}, "mean_difference": -0.08, "mean_absolute_difference_as_percent_of_the_mean_size": 9.0, "mean_absolute_difference_in_changes_between_members_as_percent_of_their_mean_size": 54.8}}}, {"quantity": "the fall in the conductivity, as a mean over directions, at 300 K with 1e20 defects per cm³, in per cent", "methods_and_checks": ["Each value is from VASP's force constants in that method, our T-matrix for one defect, and phono3py's Boltzmann equation, with our own sum over the three lowest branches. HSE06 and PBEsol take part of their force constants from r²SCAN, so the three aren't independent. Scattering by free carriers is left out, and for dopants that give them the measured added resistivity is typically four times r²SCAN's. For other impurities r²SCAN's is typically off by a factor of 1.6, either way. Both missed our pass mark of 1.5. Defects nearly always lower the conductivity, so the tally of signs says little here."], "members": [{"member": "a charge of +2", "note": "It's rough in HSE06, for a reason that its own record gives.", "r²SCAN": 58.8, "HSE06": 59.9}, {"member": "a charge of +1", "r²SCAN": 68.3, "HSE06": 68.1, "PBEsol": 66.0}, {"member": "a charge of 0", "note": "It's rough in HSE06 and PBEsol, for a reason that its own record gives. In r²SCAN the guest has moved 0.7 Å off the site of the N that it replaces, so it isn't a plain substitution.", "r²SCAN": 66.4, "HSE06": 66.6, "PBEsol": 69.0}, {"member": "a charge of −2", "note": "It's rough in PBEsol, for a reason that its own record gives. In r²SCAN the guest has moved 1.9 Å off the site of the N that it replaces, so it isn't a plain substitution, and is more like an interstitial beside a vacancy.", "r²SCAN": 57.1, "HSE06": 58.1, "PBEsol": 59.5}], "agreement": {"margin": 1.0, "all methods": {"on_each_member's_sign": {"agree": 4, "disagree": 0}, "on_each_pair's_order": {"agree": 5, "disagree": 1}}, "HSE06 against r²SCAN": {"on_each_member's_sign": {"agree": 4, "disagree": 0}, "on_each_pair's_order": {"agree": 6, "disagree": 0}, "mean_difference": 0.525, "mean_absolute_difference_as_percent_of_the_mean_size": 1.0, "mean_absolute_difference_in_changes_between_members_as_percent_of_their_mean_size": 11.4}, "PBEsol against r²SCAN": {"on_each_member's_sign": {"agree": 3, "disagree": 0}, "on_each_pair's_order": {"agree": 2, "disagree": 1}, "mean_difference": 0.9, "mean_absolute_difference_as_percent_of_the_mean_size": 3.8, "mean_absolute_difference_in_changes_between_members_as_percent_of_their_mean_size": 43.7}}}, {"quantity": "the guest's mean stiffness against being moved alone, as a change in per cent from that of the atom that it replaces", "methods_and_checks": ["Each value is from VASP's force constants in that method, our T-matrix for one defect, and phono3py's Boltzmann equation, with our own sum over the three lowest branches. HSE06 and PBEsol take part of their force constants from r²SCAN, so the three aren't independent. Scattering by free carriers is left out, and for dopants that give them the measured added resistivity is typically four times r²SCAN's. For other impurities r²SCAN's is typically off by a factor of 1.6, either way. Both missed our pass mark of 1.5."], "members": [{"member": "a charge of +2", "note": "It's rough in HSE06, for a reason that its own record gives.", "r²SCAN": -89.0, "HSE06": -89.0}, {"member": "a charge of +1", "r²SCAN": -79.0, "HSE06": -79.0, "PBEsol": -80.0}, {"member": "a charge of 0", "note": "It's rough in HSE06 and PBEsol, for a reason that its own record gives. In r²SCAN the guest has moved 0.7 Å off the site of the N that it replaces, so it isn't a plain substitution.", "r²SCAN": -61.0, "HSE06": -62.0, "PBEsol": -64.0}, {"member": "a charge of −2", "note": "It's rough in PBEsol, for a reason that its own record gives. In r²SCAN the guest has moved 1.9 Å off the site of the N that it replaces, so it isn't a plain substitution, and is more like an interstitial beside a vacancy.", "r²SCAN": -64.0, "HSE06": -65.0, "PBEsol": -68.0}], "agreement": {"margin": 2.0, "all methods": {"on_each_member's_sign": {"agree": 4, "disagree": 0}, "on_each_pair's_order": {"agree": 6, "disagree": 0}}, "HSE06 against r²SCAN": {"on_each_member's_sign": {"agree": 4, "disagree": 0}, "on_each_pair's_order": {"agree": 6, "disagree": 0}, "mean_difference": -0.5, "mean_absolute_difference_as_percent_of_the_mean_size": 0.7, "mean_absolute_difference_in_changes_between_members_as_percent_of_their_mean_size": 4.0}, "PBEsol against r²SCAN": {"on_each_member's_sign": {"agree": 3, "disagree": 0}, "on_each_pair's_order": {"agree": 3, "disagree": 0}, "mean_difference": -2.67, "mean_absolute_difference_as_percent_of_the_mean_size": 3.9, "mean_absolute_difference_in_changes_between_members_as_percent_of_their_mean_size": 16.7}}}]}